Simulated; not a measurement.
{"formula": "Cs2MnW3O12", "space_group": "R-3m", "property": "effective masses", "method": {"name": "r²SCAN+U without spin–orbit coupling or phonons, as the bare bands' conductivity masses, averaged over each edge's carriers at 300 K", "program": "The DFT code and BoltzTraP2 26.3.1"}, "notes": ["A carrier's mass is the harmonic mean over directions.", "The distance to the next band is the least at one k-point, among the states within 0.1 eV of the edge.", "A density-of-states mass is that of one band with both spins which would hold as many carriers.", "Spin–orbit coupling on its heavy atoms can change the masses markedly.", "The moments are held in their order, which a real crystal may have lost at 300 K. Another order, even of nearly the same energy, can halve or double a heavy mass.", "These masses can depend strongly on the U, and with the same U two codes differed by a quarter in one of our tests. Real carriers in such a crystal may hop as small polarons, which are left out.", "Coordinates of k are in the reciprocal axes of the conventional cell.", "The remaining notes are on the crystal's structure and ground state.", "In our tests on oxides, the gap in r²SCAN with a U missed measured ones by 0.5 eV on average, and was about as often too wide as too narrow.", "r²SCAN+U can choose the wrong magnetic order, or give one to a crystal that really has none."], "caution": "Some of these results are doubtful; see the notes after them.", "structure": {"cell": {"a": 7.262, "c": 17.283}, "sites": [["Cs", "6c", 0, 0, 0.3705], ["Mn", "3a", 0, 0, 0], ["W", "9d", 0.5, 0, 0.5], ["O", "18h", 0.1211, 0.8789, 0.9362], ["O", "18h", 0.1235, 0.8765, 0.1907]], "relaxed_in": "r²SCAN+U (U = 1.7 eV on Mn and 3 eV on W)", "starting_structure": "a calculated one from the Alexandria database"}, "values": {"electron_mass_mₑ": 0.58, "electron_masses_by_direction_mₑ": {"in the ab plane": 0.94, "along c": 0.33}, "electron_density_of_states_mass_mₑ": 1.5, "effective_density_of_conduction_states_at_300_K_per_cm3": 4.8e+19, "conduction_bottom_at": "Γ", "distance_to_the_next_conduction_band_of_its_spin_eV": 0.0, "distance_to_the_conduction_bottom_of_the_other_spin_eV": 0.93, "hole_mass_mₑ": 3.2, "hole_masses_by_direction_mₑ": {"in the ab plane": 2.8, "along c": 4.8}, "hole_density_of_states_mass_mₑ": 7.1, "effective_density_of_valence_states_at_300_K_per_cm3": 4.7e+20, "valence_top_at": "near k = (0.25, 0.25, 0)", "distance_to_the_next_valence_band_of_its_spin_eV": 0.0, "distance_to_the_valence_top_of_the_other_spin_eV": 0.02}, "ground_state": {"method": "r²SCAN+U", "program": "dft", "energy_above_hull_meV_per_atom": 3, "magnetic_order": "ferromagnetic"}, "notes_on_the_results": {"notes": ["Two bands of one spin meet at the conduction bottom, to within 5 meV.", "HSE06 puts the valence top at zone-boundary point k = (0, 0, 1.5), so the holes' masses may differ from these."], "on_the_method": {"known_error": "We have no test on magnets or on bands as narrow as its holes', whose masses depend strongly on the functional and the U, and whose real carriers often hop as small polarons."}}, "run_times": {"this_property": ["r²SCAN+U single point with band energies, 7 runs (18 atoms, 256 k-points, spin-polarised): from 17 s (bands at 1 k-point) to 62 s (bands at 320 k-points) on 16 vCPUs (Intel Xeon), summing to 4.4 min.", "BoltzTraP2, band interpolation and Boltzmann transport (18 atoms, 14 bands, 705 irreducible k-points): 18 s on 4 vCPUs (AMD EPYC).", "Together these used 72 vCPU-minutes."]}}